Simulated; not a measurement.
{"series": "on α-cristobalite SiO₂(101) with 4.9 single silanols per nm²: first M(NMe₂)₄ binds at O–H and loses NMe₂ as HNMe₂; and in this step NH₃ replaces the grafted group's NMe₂ with NH₂, releasing HNMe₂", "what_changes": "the central atom M", "about": "These values are gathered from the members' own records, and the series may have further members that aren't given here. A pair of members is compared in the methods that have both. The methods disagree on it if two put it in opposite orders, each by more than any stated margin, and it's otherwise too close to tell if one is within that margin. Signs are counted likewise. A percentage is null where the mean size is within the margin. Agreement between methods doesn't show that they're right.", "quantities": [{"quantity": "the barrier from the lowest earlier minimum on the surface to the saddle, in eV", "methods_and_checks": [{"for": ["Sn", "Zr"], "about": "Plane-wave PAW DFT on slabs in the DFT code, with no zero-point terms. A learned potential proposed the structures, r²SCAN+rVV10 converged them, and any other method is a single point on those. This sort of step missed our check against measurements. Against 4 measured apparent activation energies, of silanes with silica's OH and of water with Al–CH₃, with zero-point terms added, r²SCAN+rVV10 was off by 0.27 eV on average (31% of their mean size), and too low in 2. On the same structures the error was 0.26 eV (30%) in HSE06-D3(BJ), 0.28 eV (33%) in rev-vdW-DF2, 0.48 eV (56%) in RPBE. Of 5 differences over 0.3 eV between those cases, r²SCAN+rVV10 had the right sign in 3, and was off by 0.45 eV (55%) on average. One reference was measured in supercritical CO₂, and one is our slope through two measured rates. No barrier of a metal precursor, or on a nitride, was checked. As a rough test of energies, one molecule's ligand exchanges in r²SCAN+rVV10 released this share of a whole cycle's measured heat, which includes the film's condensation: 72% for Al₂O₃. RPBE has no dispersion term, so can put a state that dispersion binds, as it does a large adsorbed molecule, far too high. The methods' agreement is therefore also counted without it. A value “on a cluster” is a hybrid's on the slab, corrected to the named method on a cluster that is cut from it, and so isn't independent of that hybrid's."}, {"for": ["V"], "about": "Plane-wave PAW DFT on slabs in the DFT code, with no zero-point terms. A learned potential proposed the structures, r²SCAN+rVV10 converged them, and any other method is a single point on those. This sort of step missed our check against measurements. Against 4 measured apparent activation energies, of silanes with silica's OH and of water with Al–CH₃, with zero-point terms added, r²SCAN+rVV10 was off by 0.27 eV on average (31% of their mean size), and too low in 2. On the same structures the error was 0.26 eV (30%) in HSE06-D3(BJ), 0.28 eV (33%) in rev-vdW-DF2, 0.48 eV (56%) in RPBE. Of 5 differences over 0.3 eV between those cases, r²SCAN+rVV10 had the right sign in 3, and was off by 0.45 eV (55%) on average. One reference was measured in supercritical CO₂, and one is our slope through two measured rates. No barrier of a metal precursor, or on a nitride, was checked. As a rough test of energies, one molecule's ligand exchanges in r²SCAN+rVV10 released this share of a whole cycle's measured heat, which includes the film's condensation: 72% for Al₂O₃. RPBE has no dispersion term, so can put a state that dispersion binds, as it does a large adsorbed molecule, far too high. The methods' agreement is therefore also counted without it."}], "members": [{"member": "Sn", "r²SCAN+rVV10": 0.36, "CCSD(T) on a cluster": 0.54, "HSE06-D3(BJ)": 0.53, "rev-vdW-DF2": 0.45, "RPBE": 0.8, "ωB97M-V": 0.52}, {"member": "V", "note": "No path was found."}, {"member": "Zr", "note": "Its own record lists a doubt. It counts from a metastable form of the surface, which other members may not.", "r²SCAN+rVV10": 1.09, "CCSD(T) on a cluster": 1.21, "HSE06-D3(BJ)": 1.15, "rev-vdW-DF2": 1.09, "RPBE": 1.25, "ωB97M-V": 1.2}], "agreement": {"margin": 0.03, "all methods but CCSD(T) on a cluster and RPBE": {"on_each_member's_sign": {"agree": 2, "disagree": 0}, "on_each_pair's_order": {"agree": 1, "disagree": 0}}, "all methods": {"on_each_member's_sign": {"agree": 2, "disagree": 0}, "on_each_pair's_order": {"agree": 1, "disagree": 0}}, "HSE06-D3(BJ) against r²SCAN+rVV10": {"on_each_member's_sign": {"agree": 2, "disagree": 0}, "on_each_pair's_order": {"agree": 1, "disagree": 0}, "mean_difference": 0.115, "mean_absolute_difference_as_percent_of_the_mean_size": 15.9, "mean_absolute_difference_in_changes_between_members_as_percent_of_their_mean_size": 15.1}, "rev-vdW-DF2 against r²SCAN+rVV10": {"on_each_member's_sign": {"agree": 2, "disagree": 0}, "on_each_pair's_order": {"agree": 1, "disagree": 0}, "mean_difference": 0.045, "mean_absolute_difference_as_percent_of_the_mean_size": 6.2, "mean_absolute_difference_in_changes_between_members_as_percent_of_their_mean_size": 12.3}, "ωB97M-V against r²SCAN+rVV10": {"on_each_member's_sign": {"agree": 2, "disagree": 0}, "on_each_pair's_order": {"agree": 1, "disagree": 0}, "mean_difference": 0.135, "mean_absolute_difference_as_percent_of_the_mean_size": 18.6, "mean_absolute_difference_in_changes_between_members_as_percent_of_their_mean_size": 6.8}, "CCSD(T) on a cluster against r²SCAN+rVV10": {"on_each_member's_sign": {"agree": 2, "disagree": 0}, "on_each_pair's_order": {"agree": 1, "disagree": 0}, "mean_difference": 0.15, "mean_absolute_difference_as_percent_of_the_mean_size": 20.7, "mean_absolute_difference_in_changes_between_members_as_percent_of_their_mean_size": 8.2}, "RPBE against r²SCAN+rVV10": {"on_each_member's_sign": {"agree": 2, "disagree": 0}, "on_each_pair's_order": {"agree": 1, "disagree": 0}, "mean_difference": 0.3, "mean_absolute_difference_as_percent_of_the_mean_size": 41.4, "mean_absolute_difference_in_changes_between_members_as_percent_of_their_mean_size": 38.4}}}, {"quantity": "the largest rise on the whole way from the reactants to the products, any desorption included, in eV", "methods_and_checks": [{"for": ["Sn", "Zr"], "about": "Plane-wave PAW DFT on slabs in the DFT code, with no zero-point terms. A learned potential proposed the structures, r²SCAN+rVV10 converged them, and any other method is a single point on those. This sort of step missed our check against measurements. Against 4 measured apparent activation energies, of silanes with silica's OH and of water with Al–CH₃, with zero-point terms added, r²SCAN+rVV10 was off by 0.27 eV on average (31% of their mean size), and too low in 2. On the same structures the error was 0.26 eV (30%) in HSE06-D3(BJ), 0.28 eV (33%) in rev-vdW-DF2, 0.48 eV (56%) in RPBE. Of 5 differences over 0.3 eV between those cases, r²SCAN+rVV10 had the right sign in 3, and was off by 0.45 eV (55%) on average. One reference was measured in supercritical CO₂, and one is our slope through two measured rates. No barrier of a metal precursor, or on a nitride, was checked. As a rough test of energies, one molecule's ligand exchanges in r²SCAN+rVV10 released this share of a whole cycle's measured heat, which includes the film's condensation: 72% for Al₂O₃. RPBE has no dispersion term, so can put a state that dispersion binds, as it does a large adsorbed molecule, far too high. The methods' agreement is therefore also counted without it. A value “on a cluster” is a hybrid's on the slab, corrected to the named method on a cluster that is cut from it, and so isn't independent of that hybrid's."}, {"for": ["V"], "about": "Plane-wave PAW DFT on slabs in the DFT code, with no zero-point terms. A learned potential proposed the structures, r²SCAN+rVV10 converged them, and any other method is a single point on those. This sort of step missed our check against measurements. Against 4 measured apparent activation energies, of silanes with silica's OH and of water with Al–CH₃, with zero-point terms added, r²SCAN+rVV10 was off by 0.27 eV on average (31% of their mean size), and too low in 2. On the same structures the error was 0.26 eV (30%) in HSE06-D3(BJ), 0.28 eV (33%) in rev-vdW-DF2, 0.48 eV (56%) in RPBE. Of 5 differences over 0.3 eV between those cases, r²SCAN+rVV10 had the right sign in 3, and was off by 0.45 eV (55%) on average. One reference was measured in supercritical CO₂, and one is our slope through two measured rates. No barrier of a metal precursor, or on a nitride, was checked. As a rough test of energies, one molecule's ligand exchanges in r²SCAN+rVV10 released this share of a whole cycle's measured heat, which includes the film's condensation: 72% for Al₂O₃. RPBE has no dispersion term, so can put a state that dispersion binds, as it does a large adsorbed molecule, far too high. The methods' agreement is therefore also counted without it."}], "members": [{"member": "Sn", "r²SCAN+rVV10": 0.93, "CCSD(T) on a cluster": 0.87, "HSE06-D3(BJ)": 0.75, "rev-vdW-DF2": 0.78, "RPBE": 0.8, "ωB97M-V": 0.87}, {"member": "V", "note": "No path was found."}, {"member": "Zr", "note": "Its own record lists a doubt. It counts from a metastable form of the surface, which other members may not.", "r²SCAN+rVV10": 1.09, "CCSD(T) on a cluster": 1.21, "HSE06-D3(BJ)": 1.15, "rev-vdW-DF2": 1.09, "RPBE": 1.25, "ωB97M-V": 1.2}], "agreement": {"margin": 0.03, "all methods but CCSD(T) on a cluster and RPBE": {"on_each_member's_sign": {"agree": 2, "disagree": 0}, "on_each_pair's_order": {"agree": 1, "disagree": 0}}, "all methods": {"on_each_member's_sign": {"agree": 2, "disagree": 0}, "on_each_pair's_order": {"agree": 1, "disagree": 0}}, "HSE06-D3(BJ) against r²SCAN+rVV10": {"on_each_member's_sign": {"agree": 2, "disagree": 0}, "on_each_pair's_order": {"agree": 1, "disagree": 0}, "mean_difference": -0.06, "mean_absolute_difference_as_percent_of_the_mean_size": 11.9, "mean_absolute_difference_in_changes_between_members_as_percent_of_their_mean_size": 150.0}, "rev-vdW-DF2 against r²SCAN+rVV10": {"on_each_member's_sign": {"agree": 2, "disagree": 0}, "on_each_pair's_order": {"agree": 1, "disagree": 0}, "mean_difference": -0.075, "mean_absolute_difference_as_percent_of_the_mean_size": 7.4, "mean_absolute_difference_in_changes_between_members_as_percent_of_their_mean_size": 93.7}, "ωB97M-V against r²SCAN+rVV10": {"on_each_member's_sign": {"agree": 2, "disagree": 0}, "on_each_pair's_order": {"agree": 1, "disagree": 0}, "mean_difference": 0.025, "mean_absolute_difference_as_percent_of_the_mean_size": 8.4, "mean_absolute_difference_in_changes_between_members_as_percent_of_their_mean_size": 106.2}, "CCSD(T) on a cluster against r²SCAN+rVV10": {"on_each_member's_sign": {"agree": 2, "disagree": 0}, "on_each_pair's_order": {"agree": 1, "disagree": 0}, "mean_difference": 0.03, "mean_absolute_difference_as_percent_of_the_mean_size": 8.9, "mean_absolute_difference_in_changes_between_members_as_percent_of_their_mean_size": 112.5}, "RPBE against r²SCAN+rVV10": {"on_each_member's_sign": {"agree": 2, "disagree": 0}, "on_each_pair's_order": {"agree": 1, "disagree": 0}, "mean_difference": 0.015, "mean_absolute_difference_as_percent_of_the_mean_size": 14.4, "mean_absolute_difference_in_changes_between_members_as_percent_of_their_mean_size": 181.2}}}, {"quantity": "the saddle's energy from the gas, in eV", "methods_and_checks": [{"for": ["Sn", "Zr"], "about": "Plane-wave PAW DFT on slabs in the DFT code, with no zero-point terms. A learned potential proposed the structures, r²SCAN+rVV10 converged them, and any other method is a single point on those. This sort of step missed our check against measurements. Against 4 measured apparent activation energies, of silanes with silica's OH and of water with Al–CH₃, with zero-point terms added, r²SCAN+rVV10 was off by 0.27 eV on average (31% of their mean size), and too low in 2. On the same structures the error was 0.26 eV (30%) in HSE06-D3(BJ), 0.28 eV (33%) in rev-vdW-DF2, 0.48 eV (56%) in RPBE. Of 5 differences over 0.3 eV between those cases, r²SCAN+rVV10 had the right sign in 3, and was off by 0.45 eV (55%) on average. One reference was measured in supercritical CO₂, and one is our slope through two measured rates. No barrier of a metal precursor, or on a nitride, was checked. As a rough test of energies, one molecule's ligand exchanges in r²SCAN+rVV10 released this share of a whole cycle's measured heat, which includes the film's condensation: 72% for Al₂O₃. RPBE has no dispersion term, so can put a state that dispersion binds, as it does a large adsorbed molecule, far too high. The methods' agreement is therefore also counted without it. A value “on a cluster” is a hybrid's on the slab, corrected to the named method on a cluster that is cut from it, and so isn't independent of that hybrid's."}, {"for": ["V"], "about": "Plane-wave PAW DFT on slabs in the DFT code, with no zero-point terms. A learned potential proposed the structures, r²SCAN+rVV10 converged them, and any other method is a single point on those. This sort of step missed our check against measurements. Against 4 measured apparent activation energies, of silanes with silica's OH and of water with Al–CH₃, with zero-point terms added, r²SCAN+rVV10 was off by 0.27 eV on average (31% of their mean size), and too low in 2. On the same structures the error was 0.26 eV (30%) in HSE06-D3(BJ), 0.28 eV (33%) in rev-vdW-DF2, 0.48 eV (56%) in RPBE. Of 5 differences over 0.3 eV between those cases, r²SCAN+rVV10 had the right sign in 3, and was off by 0.45 eV (55%) on average. One reference was measured in supercritical CO₂, and one is our slope through two measured rates. No barrier of a metal precursor, or on a nitride, was checked. As a rough test of energies, one molecule's ligand exchanges in r²SCAN+rVV10 released this share of a whole cycle's measured heat, which includes the film's condensation: 72% for Al₂O₃. RPBE has no dispersion term, so can put a state that dispersion binds, as it does a large adsorbed molecule, far too high. The methods' agreement is therefore also counted without it."}], "members": [{"member": "Sn", "r²SCAN+rVV10": -0.39, "CCSD(T) on a cluster": -0.15, "HSE06-D3(BJ)": -0.2, "rev-vdW-DF2": -0.27, "RPBE": 0.46, "ωB97M-V": -0.16}, {"member": "V", "note": "No path was found."}, {"member": "Zr", "note": "Its own record lists a doubt. It counts from a metastable form of the surface, which other members may not.", "r²SCAN+rVV10": 0.33, "CCSD(T) on a cluster": 0.42, "HSE06-D3(BJ)": 0.51, "rev-vdW-DF2": 0.46, "RPBE": 1.22, "ωB97M-V": 0.43}], "agreement": {"margin": 0.03, "all methods but CCSD(T) on a cluster and RPBE": {"on_each_member's_sign": {"agree": 2, "disagree": 0}, "on_each_pair's_order": {"agree": 1, "disagree": 0}}, "all methods": {"on_each_member's_sign": {"agree": 1, "disagree": 1}, "on_each_pair's_order": {"agree": 1, "disagree": 0}}, "HSE06-D3(BJ) against r²SCAN+rVV10": {"on_each_member's_sign": {"agree": 2, "disagree": 0}, "on_each_pair's_order": {"agree": 1, "disagree": 0}, "mean_difference": 0.185, "mean_absolute_difference_as_percent_of_the_mean_size": 51.4, "mean_absolute_difference_in_changes_between_members_as_percent_of_their_mean_size": 1.4}, "rev-vdW-DF2 against r²SCAN+rVV10": {"on_each_member's_sign": {"agree": 2, "disagree": 0}, "on_each_pair's_order": {"agree": 1, "disagree": 0}, "mean_difference": 0.125, "mean_absolute_difference_as_percent_of_the_mean_size": 34.7, "mean_absolute_difference_in_changes_between_members_as_percent_of_their_mean_size": 1.4}, "ωB97M-V against r²SCAN+rVV10": {"on_each_member's_sign": {"agree": 2, "disagree": 0}, "on_each_pair's_order": {"agree": 1, "disagree": 0}, "mean_difference": 0.165, "mean_absolute_difference_as_percent_of_the_mean_size": 45.8, "mean_absolute_difference_in_changes_between_members_as_percent_of_their_mean_size": 18.1}, "CCSD(T) on a cluster against r²SCAN+rVV10": {"on_each_member's_sign": {"agree": 2, "disagree": 0}, "on_each_pair's_order": {"agree": 1, "disagree": 0}, "mean_difference": 0.165, "mean_absolute_difference_as_percent_of_the_mean_size": 45.8, "mean_absolute_difference_in_changes_between_members_as_percent_of_their_mean_size": 20.8}, "RPBE against r²SCAN+rVV10": {"on_each_member's_sign": {"agree": 1, "disagree": 1}, "on_each_pair's_order": {"agree": 1, "disagree": 0}, "mean_difference": 0.87, "mean_absolute_difference_as_percent_of_the_mean_size": 241.7, "mean_absolute_difference_in_changes_between_members_as_percent_of_their_mean_size": 5.6}}}, {"quantity": "the adsorption energy, in eV", "methods_and_checks": [{"for": ["Sn", "Zr"], "about": "Plane-wave PAW DFT on slabs in the DFT code, with no zero-point terms. A learned potential proposed the structures, r²SCAN+rVV10 converged them, and any other method is a single point on those. This sort of step missed our check against measurements. Against 4 measured apparent activation energies, of silanes with silica's OH and of water with Al–CH₃, with zero-point terms added, r²SCAN+rVV10 was off by 0.27 eV on average (31% of their mean size), and too low in 2. On the same structures the error was 0.26 eV (30%) in HSE06-D3(BJ), 0.28 eV (33%) in rev-vdW-DF2, 0.48 eV (56%) in RPBE. Of 5 differences over 0.3 eV between those cases, r²SCAN+rVV10 had the right sign in 3, and was off by 0.45 eV (55%) on average. One reference was measured in supercritical CO₂, and one is our slope through two measured rates. No barrier of a metal precursor, or on a nitride, was checked. As a rough test of energies, one molecule's ligand exchanges in r²SCAN+rVV10 released this share of a whole cycle's measured heat, which includes the film's condensation: 72% for Al₂O₃. RPBE has no dispersion term, so can put a state that dispersion binds, as it does a large adsorbed molecule, far too high. The methods' agreement is therefore also counted without it. A value “on a cluster” is a hybrid's on the slab, corrected to the named method on a cluster that is cut from it, and so isn't independent of that hybrid's."}, {"for": ["V"], "about": "Plane-wave PAW DFT on slabs in the DFT code, with no zero-point terms. A learned potential proposed the structures, r²SCAN+rVV10 converged them, and any other method is a single point on those. This sort of step missed our check against measurements. Against 4 measured apparent activation energies, of silanes with silica's OH and of water with Al–CH₃, with zero-point terms added, r²SCAN+rVV10 was off by 0.27 eV on average (31% of their mean size), and too low in 2. On the same structures the error was 0.26 eV (30%) in HSE06-D3(BJ), 0.28 eV (33%) in rev-vdW-DF2, 0.48 eV (56%) in RPBE. Of 5 differences over 0.3 eV between those cases, r²SCAN+rVV10 had the right sign in 3, and was off by 0.45 eV (55%) on average. One reference was measured in supercritical CO₂, and one is our slope through two measured rates. No barrier of a metal precursor, or on a nitride, was checked. As a rough test of energies, one molecule's ligand exchanges in r²SCAN+rVV10 released this share of a whole cycle's measured heat, which includes the film's condensation: 72% for Al₂O₃. RPBE has no dispersion term, so can put a state that dispersion binds, as it does a large adsorbed molecule, far too high. The methods' agreement is therefore also counted without it."}], "members": [{"member": "Sn", "r²SCAN+rVV10": -0.75, "CCSD(T) on a cluster": -0.68, "HSE06-D3(BJ)": -0.74, "rev-vdW-DF2": -0.71, "RPBE": -0.35, "ωB97M-V": -0.68}, {"member": "V", "note": "Its own record lists a doubt. Its path was built on a form of the surface that lies above the prepared one, by 0.26 eV in r²SCAN+rVV10.", "r²SCAN+rVV10": -0.64, "HSE06-D3(BJ)": -0.63, "rev-vdW-DF2": -0.6, "RPBE": -0.24, "ωB97M-V": -0.6}, {"member": "Zr", "note": "Its own record lists a doubt. It counts from a metastable form of the surface, which other members may not.", "r²SCAN+rVV10": -0.76, "CCSD(T) on a cluster": -0.79, "HSE06-D3(BJ)": -0.64, "rev-vdW-DF2": -0.63, "RPBE": -0.02, "ωB97M-V": -0.76}], "agreement": {"margin": 0.03, "all methods but CCSD(T) on a cluster and RPBE": {"on_each_member's_sign": {"agree": 3, "disagree": 0}, "on_each_pair's_order": {"agree": 1, "disagree": 1, "too_close_to_tell": 1}}, "all methods": {"on_each_member's_sign": {"agree": 2, "disagree": 0, "too_close_to_tell": 1}, "on_each_pair's_order": {"agree": 1, "disagree": 2}}, "HSE06-D3(BJ) against r²SCAN+rVV10": {"on_each_member's_sign": {"agree": 3, "disagree": 0}, "on_each_pair's_order": {"agree": 1, "disagree": 0, "too_close_to_tell": 2}, "mean_difference": 0.0467, "mean_absolute_difference_as_percent_of_the_mean_size": 6.5, "mean_absolute_difference_in_changes_between_members_as_percent_of_their_mean_size": 91.7}, "rev-vdW-DF2 against r²SCAN+rVV10": {"on_each_member's_sign": {"agree": 3, "disagree": 0}, "on_each_pair's_order": {"agree": 1, "disagree": 0, "too_close_to_tell": 2}, "mean_difference": 0.07, "mean_absolute_difference_as_percent_of_the_mean_size": 9.8, "mean_absolute_difference_in_changes_between_members_as_percent_of_their_mean_size": 75.0}, "ωB97M-V against r²SCAN+rVV10": {"on_each_member's_sign": {"agree": 3, "disagree": 0}, "on_each_pair's_order": {"agree": 2, "disagree": 0, "too_close_to_tell": 1}, "mean_difference": 0.0367, "mean_absolute_difference_as_percent_of_the_mean_size": 5.1, "mean_absolute_difference_in_changes_between_members_as_percent_of_their_mean_size": 58.3}, "RPBE against r²SCAN+rVV10": {"on_each_member's_sign": {"agree": 2, "disagree": 0, "too_close_to_tell": 1}, "on_each_pair's_order": {"agree": 1, "disagree": 1, "too_close_to_tell": 1}, "mean_difference": 0.513, "mean_absolute_difference_as_percent_of_the_mean_size": 71.6, "mean_absolute_difference_in_changes_between_members_as_percent_of_their_mean_size": 283.3}, "CCSD(T) on a cluster against r²SCAN+rVV10": {"on_each_member's_sign": {"agree": 2, "disagree": 0}, "on_each_pair's_order": {"agree": 0, "disagree": 0, "too_close_to_tell": 1}, "mean_difference": 0.02, "mean_absolute_difference_as_percent_of_the_mean_size": 6.6, "mean_absolute_difference_in_changes_between_members_as_percent_of_their_mean_size": null}}}, {"quantity": "the reaction energy, in eV", "methods_and_checks": [{"for": ["Sn", "Zr"], "about": "Plane-wave PAW DFT on slabs in the DFT code, with no zero-point terms. A learned potential proposed the structures, r²SCAN+rVV10 converged them, and any other method is a single point on those. This sort of step missed our check against measurements. Against 4 measured apparent activation energies, of silanes with silica's OH and of water with Al–CH₃, with zero-point terms added, r²SCAN+rVV10 was off by 0.27 eV on average (31% of their mean size), and too low in 2. On the same structures the error was 0.26 eV (30%) in HSE06-D3(BJ), 0.28 eV (33%) in rev-vdW-DF2, 0.48 eV (56%) in RPBE. Of 5 differences over 0.3 eV between those cases, r²SCAN+rVV10 had the right sign in 3, and was off by 0.45 eV (55%) on average. One reference was measured in supercritical CO₂, and one is our slope through two measured rates. No barrier of a metal precursor, or on a nitride, was checked. As a rough test of energies, one molecule's ligand exchanges in r²SCAN+rVV10 released this share of a whole cycle's measured heat, which includes the film's condensation: 72% for Al₂O₃. RPBE has no dispersion term, so can put a state that dispersion binds, as it does a large adsorbed molecule, far too high. The methods' agreement is therefore also counted without it. A value “on a cluster” is a hybrid's on the slab, corrected to the named method on a cluster that is cut from it, and so isn't independent of that hybrid's."}, {"for": ["V"], "about": "Plane-wave PAW DFT on slabs in the DFT code, with no zero-point terms. A learned potential proposed the structures, r²SCAN+rVV10 converged them, and any other method is a single point on those. This sort of step missed our check against measurements. Against 4 measured apparent activation energies, of silanes with silica's OH and of water with Al–CH₃, with zero-point terms added, r²SCAN+rVV10 was off by 0.27 eV on average (31% of their mean size), and too low in 2. On the same structures the error was 0.26 eV (30%) in HSE06-D3(BJ), 0.28 eV (33%) in rev-vdW-DF2, 0.48 eV (56%) in RPBE. Of 5 differences over 0.3 eV between those cases, r²SCAN+rVV10 had the right sign in 3, and was off by 0.45 eV (55%) on average. One reference was measured in supercritical CO₂, and one is our slope through two measured rates. No barrier of a metal precursor, or on a nitride, was checked. As a rough test of energies, one molecule's ligand exchanges in r²SCAN+rVV10 released this share of a whole cycle's measured heat, which includes the film's condensation: 72% for Al₂O₃. RPBE has no dispersion term, so can put a state that dispersion binds, as it does a large adsorbed molecule, far too high. The methods' agreement is therefore also counted without it."}], "members": [{"member": "Sn", "r²SCAN+rVV10": -0.07, "HSE06-D3(BJ)": -0.07, "rev-vdW-DF2": -0.04, "RPBE": -0.33, "ωB97M-V": -0.08}, {"member": "V", "note": "Its own record lists a doubt. Its path was built on a form of the surface that lies above the prepared one, by 0.26 eV in r²SCAN+rVV10.", "r²SCAN+rVV10": 0.08, "HSE06-D3(BJ)": 0.03, "rev-vdW-DF2": 0.06, "RPBE": -0.35, "ωB97M-V": 0.07}, {"member": "Zr", "note": "Its own record lists a doubt. It counts from a metastable form of the surface, which other members may not.", "r²SCAN+rVV10": -0.03, "HSE06-D3(BJ)": -0.04, "rev-vdW-DF2": -0.02, "RPBE": -0.36, "ωB97M-V": -0.03}], "agreement": {"margin": 0.03, "all methods but RPBE": {"on_each_member's_sign": {"agree": 1, "disagree": 0, "too_close_to_tell": 2}, "on_each_pair's_order": {"agree": 2, "disagree": 0, "too_close_to_tell": 1}}, "all methods": {"on_each_member's_sign": {"agree": 1, "disagree": 1, "too_close_to_tell": 1}, "on_each_pair's_order": {"agree": 0, "disagree": 0, "too_close_to_tell": 3}}, "HSE06-D3(BJ) against r²SCAN+rVV10": {"on_each_member's_sign": {"agree": 1, "disagree": 0, "too_close_to_tell": 2}, "on_each_pair's_order": {"agree": 2, "disagree": 0, "too_close_to_tell": 1}, "mean_difference": -0.02, "mean_absolute_difference_as_percent_of_the_mean_size": 33.3, "mean_absolute_difference_in_changes_between_members_as_percent_of_their_mean_size": 33.3}, "rev-vdW-DF2 against r²SCAN+rVV10": {"on_each_member's_sign": {"agree": 2, "disagree": 0, "too_close_to_tell": 1}, "on_each_pair's_order": {"agree": 2, "disagree": 0, "too_close_to_tell": 1}, "mean_difference": 0.00667, "mean_absolute_difference_as_percent_of_the_mean_size": 33.3, "mean_absolute_difference_in_changes_between_members_as_percent_of_their_mean_size": 33.3}, "ωB97M-V against r²SCAN+rVV10": {"on_each_member's_sign": {"agree": 2, "disagree": 0, "too_close_to_tell": 1}, "on_each_pair's_order": {"agree": 3, "disagree": 0}, "mean_difference": -0.00667, "mean_absolute_difference_as_percent_of_the_mean_size": 11.1, "mean_absolute_difference_in_changes_between_members_as_percent_of_their_mean_size": 6.7}, "RPBE against r²SCAN+rVV10": {"on_each_member's_sign": {"agree": 1, "disagree": 1, "too_close_to_tell": 1}, "on_each_pair's_order": {"agree": 0, "disagree": 0, "too_close_to_tell": 3}, "mean_difference": -0.34, "mean_absolute_difference_as_percent_of_the_mean_size": 566.7, "mean_absolute_difference_in_changes_between_members_as_percent_of_their_mean_size": 113.3}}}]}